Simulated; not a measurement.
{"formula": "Pr2Ni2Sn", "space_group": "Immm", "property": "surface energy and work function", "of": {"face": "(1 0 1)", "terminations": ["Sn, with Pr at 0.79 Å beneath it as cut", "Pr, with 2 Ni at 1.16 Å beneath it as cut"]}, "method": {"name": "r²SCAN on a slab", "program": "our DFT code", "known_error": "In our r²SCAN tests, work functions were 0.2 eV too low on average and up to 0.7 (37 faces of 16 crystals), and five elements' mean surface energies within 21% of measurement; compounds' are untested."}, "notes": ["The slab has no spin, so any moment that Ni would take up at the face is left out.", "The surface stress is rough: in our test on one face of a metal, it went from 0.8 to 1.9 N/m with the mesh and the thickness.", "The slab's two sides differ, so its energy and stress are their means, and any pair of numbers is in the order of the terminations.", "The slab is bare and stoichiometric. A learned potential (PET-OMat) chose its cut and starting positions, from which r²SCAN relaxed it, with its middle held. A reconstruction may have been missed, and no other thickness was tried.", "The values leave out spin–orbit coupling.", "The remaining notes are on the crystal's structure and ground state.", "Pr is calculated as trivalent, with its 4f electrons held in the core, so their moment and levels are left out. Its PAW file is pslibrary's, regenerated with an added f projector that was set by agreement with VASP.", "The ground state's values with spin–orbit coupling are our DFT code's without it, plus the changes that VASP finds in r²SCAN, since our DFT code can't add it with our PAW files that hold 4f electrons in the core."], "values": {"mean_surface_energy_J_per_m2": 1.29, "work_function_eV": [4.0, 2.39], "mean_tensile_surface_stress_averaged_over_directions_N_per_m": 1.3, "outer_atoms_move_out_from_slab_middle_A": [{"Sn": -0.19}, {"Pr": -0.22}]}, "structure": {"cell": {"a": 4.351, "b": 5.735, "c": 8.731}, "sites": [["Pr", "4i", 0, 0, 0.2983], ["Ni", "4g", 0, 0.2895, 0], ["Sn", "2b", 0, 0.5, 0.5]], "relaxed_in": "r²SCAN", "starting_structure": "a calculated one from the Materials Project", "slab": {"atoms": 20, "thickness_A": 15.6, "surface_cell": {"a": 5.66, "b": 5.66, "gamma": 119.1}}}, "ground_state": {"method": "r²SCAN", "program": "our DFT code", "energy_above_hull_meV_per_atom": 48, "magnetic_order_without_4f_moments": "none"}, "notes_on_the_results": {"notes": ["The cut breaks 14.3 Pr–Ni (3.05 Å), 14.3 Pr–Sn (3.37 to 3.39 Å), 10.7 Pr–Pr (3.52 to 3.70 Å) and 7.2 Ni–Sn (2.74 Å) bonds per nm², for the two new faces together.", "Another cut of this face gives 1.15 J/m².", "Another cut of this face gives 1.25 J/m²."]}, "run_times": {"this_property": ["The learned potential PET-OMat, first guess at the structure, which DFT may not use (5 atoms): 9 s on 4 vCPUs (Intel Xeon).", "The learned potential PET-OMat, screening and relaxations of candidate slabs, 4 runs (at most 112 atoms): from 26 s (1 face) to 85 s (12 faces) on 16 vCPUs, summing to 2.9 min.", "Our DFT code, r²SCAN relaxation in a fixed cell, 6 runs (cell with vacuum): from 24 s (15 atoms, 81 k-points, 5 steps) to 67 s (30 atoms, 35 k-points, 5 steps) on 16 vCPUs (AMD EPYC), summing to 4.6 min.", "Our DFT code, r²SCAN single point, 9 runs: from 14 s (15 atoms, 169 k-points, cell with vacuum) to 91 s (40 atoms, 60 k-points, cell with vacuum) on 16 vCPUs (AMD EPYC), summing to 6.5 min.", "Our DFT code, r²SCAN single point, 2 runs (5 atoms): 36 s (1,700 k-points) and 72 s (1,950 k-points) on 4 vCPUs (AMD EPYC).", "Together these used 3.9 vCPU-hours.", "These runs were for 6 cuts of its faces together."]}}